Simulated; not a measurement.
{"material": "amorphous SiO₂/largely crystalline HfO₂ with an oxide layer of 50% Mg and 50% Sm", "family": "dipole layers between amorphous silica and largely crystalline hafnia", "design": {"dopant": "Mg", "codopant": "Sm", "share": 50}, "added_cations_1e14_per_cm2": {"Mg": 3.63, "Sm": 3.63}, "method": "Learned potentials made this structure. NEP89 quenched the two films, and PET-MAD relaxed them, and then, with every mass set to 25 u, melted the middle of the stack at 5000 K, held it at 3200 K for 4.5 ps, cooled it to 1400 K in 9 ps and then to 100 K, and relaxed it. r²SCAN in our DFT code at 500 eV (PAW, Γ point, dipole correction) then relaxed it for up to 12 steps, towards 0.12 eV/Å. Atoms tagged 0 stayed where the potentials put them, and those tagged 2 moved as one body. The undoped stacks' and crystalline oxides' values were calculated beforehand in our DFT code, with the same PAW files. A threshold shift is the vacuum step of a blank, which is the same stack with a layer of HfO₂, less this stack's. The learned potential is poor for open 4f shells, so it melted Y in place of Sm, and only the DFT relaxation tells the two apart. There Sm is trivalent, with its 4f electrons held in the core, so their levels are left out of the gap.", "check_against_measurements": "This method missed its check: for six elements, differences between mean shifts were 0.32 V off, where 0.25 was allowed and predicting no change gives 0.44. That supports a large change's direction, and not its size. The other quantities are unchecked. No measured shift was compared for Sm.", "limits": "There is no silicon channel, gate metal or fixed charge, and the layer was put at the interface by hand. The potentials have no explicit long-range electrostatics. PET-MAD's energies favour large dipoles more than r²SCAN's do, so it probably exaggerates differences between layers. The slab's free faces can set its gap. The melt's height is fixed by an assumed volume for each oxide, which the added thickness mostly repeats.", "note": "This is one small glass. Its step scatters from glass to glass by 0.6 to 1.2 V, depending on the layer, so only the mean of many is a prediction. A state's shares are as our DFT code divides it among the atoms, and another division would give other shares.", "caution": "Some of these results are doubtful; see the notes after them.", "zero_of_the_shifts": "The blank only adds HfO₂ to HfO₂, which should shift nothing, yet its vacuum step lies 0.26 ± 0.05 V from that of the stack with no layer, for an unknown cause. So the zero of these shifts is unsure by about that much, and those from the blank were mostly more negative than the measured ones.", "threshold_shift_of_all_cells_V": {"mean": -0.436, "standard_error": 0.072, "cells": 128, "mean_from_the_stack_with_no_layer": -0.172}, "r2SCAN": {"vacuum_step_hafnia_less_silica_eV": -0.786, "slab_gap_eV": 4.164, "highest_filled_state_shares": {"O": 0.95, "Si": 0.02, "Hf": 0.01, "Sm": 0.0, "Mg": 0.01}, "lowest_empty_state_shares": {"O": 0.47, "Si": 0.0, "Hf": 0.46, "Sm": 0.07, "Mg": 0.0}, "threshold_shift_V": -0.739, "largest_force_left_eV_per_angstrom": 0.091, "dopants": {"Mg": {"effective_coordination_number": 3.95, "oxygen_bond_angstrom": 2.048, "share_of_its_oxygens_on_Si": 0.79, "share_of_its_oxygens_on_Hf": 0.14}, "Sm": {"effective_coordination_number": 5.6, "oxygen_bond_angstrom": 2.351, "share_of_its_oxygens_on_Si": 0.43, "share_of_its_oxygens_on_Hf": 0.57}}, "Si_O_Si_bridges": 40, "oxygens_on_one_Si": 16, "O_O_bonds": 0}, "structure_from_the_learned_potentials": {"cell_angstrom": [10.5, 10.5, 29.0], "elements": "O Si Si O O O Si O O O O Si O Si Si O Si Si O O O Si Si O O O O O O O O O Si O O O Si Si O O O Si O O O O Si O Si O Si O O O O Si O O Si Si O O Si Si O O Si O Si O O O Hf O O Hf O O Hf O O O Hf Hf Hf O O Hf O O Hf O O Hf O O O Hf O O O O O O Hf Hf O O O O O O O O O O O Hf Hf O O O O O O Hf Hf O O Hf O O Hf Hf Hf O O O O Hf O Hf Hf Hf Sm Mg O Sm Mg O O O O Mg O Sm O Sm O O Mg O", "tags": "110111100111101011111011101101111001010000000011000001100111110010010000122122112221122122111222111111122111211212221221112122122211222221111221111111111111111111", "positions_angstrom": [[1.622, 2.746, 9.829], [1.868, 8.143, 9.581], [0.545, 3.571, 8.997], [0.406, 2.577, 12.474], [10.116, 4.266, 10.14], [5.048, 2.136, 12.915], [5.991, 2.869, 14.025], [4.433, 6.752, 5.411], [5.133, 9.379, 5.906], [9.648, 7.81, 12.948], [4.867, 5.493, 9.685], [8.68, 4.894, 10.522], [9.064, 9.459, 10.957], [8.955, 9.348, 7.047], [4.324, 8.986, 11.246], [5.259, 4.156, 5.466], [2.549, 4.537, 14.271], [10.325, 8.788, 11.832], [3.288, 4.913, 12.916], [4.965, 1.357, 10.408], [8.783, 5.288, 14.502], [8.358, 6.497, 8.301], [4.184, 1.301, 11.833], [1.001, 5.084, 14.485], [0.713, 9.884, 12.583], [4.256, 7.725, 7.848], [8.748, 6.402, 9.874], [8.553, 4.768, 12.11], [6.817, 6.023, 8.224], [6.253, 4.395, 13.449], [3.049, 0.229, 15.108], [7.452, 2.415, 14.557], [5.945, 0.292, 9.62], [9.848, 2.943, 8.023], [9.446, 10.3, 8.261], [4.246, 10.238, 12.362], [4.066, 5.213, 5.845], [1.025, 1.969, 11.134], [5.896, 3.523, 7.877], [5.955, 1.586, 5.951], [10.474, 4.151, 5.734], [6.244, 3.152, 6.331], [1.408, 8.662, 8.084], [2.59, 8.597, 5.843], [10.284, 9.016, 6.122], [8.441, 7.936, 7.621], [7.658, 5.339, 13.358], [10.319, 1.112, 10.368], [6.064, 0.06, 6.565], [7.864, 3.404, 6.144], [1.165, 8.214, 6.551], [2.559, 4.74, 5.397], [1.379, 4.453, 7.9], [7.528, 0.681, 9.78], [2.558, 1.501, 11.744], [1.242, 4.994, 6.348], [0.971, 6.608, 6.38], [2.516, 6.647, 9.434], [7.257, 9.182, 16.012], [9.101, 0.154, 9.834], [5.653, 9.345, 10.351], [7.282, 4.202, 9.976], [9.262, 3.897, 6.809], [3.867, 6.323, 8.638], [3.049, 9.065, 10.241], [5.434, 0.229, 8.065], [4.122, 8.143, 6.25], [0.673, 8.034, 10.64], [6.134, 4.733, 8.938], [9.126, 5.378, 7.451], [7.634, 10.082, 6.408], [3.843, 5.244, 7.444], [5.444, 0.906, 19.035], [5.517, 7.709, 21.786], [5.515, 10.432, 21.593], [2.787, 9.507, 16.764], [9.016, 7.708, 21.785], [7.268, 5.222, 23.548], [3.441, 2.093, 16.215], [9.625, 9.244, 18.528], [9.019, 10.432, 21.593], [0.266, 2.782, 23.598], [9.016, 3.93, 23.175], [9.114, 2.88, 19.532], [1.875, 1.893, 19.047], [3.765, 5.223, 23.548], [9.014, 2.458, 21.785], [0.47, 7.81, 18.298], [3.765, 8.031, 23.6], [7.266, 2.781, 23.603], [7.662, 6.226, 17.904], [0.107, 1.388, 19.953], [4.218, 8.279, 17.699], [9.018, 9.179, 23.176], [0.267, 8.031, 23.599], [0.267, 10.473, 23.55], [2.124, 6.276, 17.736], [2.001, 5.12, 19.439], [6.884, 6.714, 13.073], [10.256, 1.657, 15.098], [7.601, 4.243, 19.428], [7.448, 7.021, 19.785], [7.508, 4.552, 16.726], [0.265, 5.223, 23.548], [2.017, 3.929, 23.174], [3.868, 6.459, 16.774], [9.594, 6.615, 17.279], [3.612, 3.937, 19.825], [7.266, 10.472, 23.55], [3.661, 1.143, 19.92], [1.552, 0.769, 17.403], [9.018, 5.182, 21.59], [0.544, 3.73, 19.295], [2.017, 10.431, 21.593], [5.517, 5.183, 21.592], [5.517, 2.458, 21.787], [7.372, 1.237, 19.938], [5.517, 3.929, 23.175], [7.266, 6.594, 22.074], [2.465, 2.882, 14.581], [5.421, 5.692, 17.981], [0.552, 6.584, 19.912], [2.017, 2.457, 21.785], [8.757, 8.935, 15.311], [3.766, 2.782, 23.601], [3.766, 1.342, 22.076], [5.501, 4.419, 19.476], [7.267, 8.03, 23.602], [2.015, 5.182, 21.592], [2.017, 9.178, 23.175], [2.143, 9.03, 18.825], [5.764, 2.75, 18.184], [0.265, 6.593, 22.074], [5.517, 9.179, 23.176], [0.265, 1.343, 22.075], [2.016, 7.709, 21.783], [3.766, 10.473, 23.551], [3.71, 6.658, 19.987], [8.89, 2.185, 17.696], [3.937, 8.569, 19.577], [5.772, 9.462, 19.266], [7.265, 1.343, 22.076], [3.766, 6.594, 22.074], [7.208, 2.694, 16.632], [10.244, 6.93, 15.072], [4.426, 9.053, 14.092], [7.391, 0.104, 16.836], [9.802, 0.24, 16.678], [4.887, 5.936, 12.677], [3.544, 5.043, 15.483], [3.481, 7.967, 15.425], [4.266, 0.547, 17.379], [0.91, 8.664, 16.383], [10.083, 3.555, 14.118], [6.303, 9.188, 14.672], [1.329, 0.984, 13.86], [4.426, 7.799, 12.295], [7.948, 9.259, 19.805], [7.016, 7.864, 16.958], [2.614, 3.151, 17.639], [7.798, 8.389, 13.509], [5.233, 2.748, 15.486]]}, "structure_after_r2SCAN": {"cell_angstrom": [10.5, 10.5, 29.0], "elements": "O Si Si O O O Si O O O O Si O Si Si O Si Si O O O Si Si O O O O O O O O O Si O O O Si Si O O O Si O O O O Si O Si O Si O O O O Si O O Si Si O O Si Si O O Si O Si O O O Hf O O Hf O O Hf O O O Hf Hf Hf O O Hf O O Hf O O Hf O O O Hf O O O O O O Hf Hf O O O O O O O O O O O Hf Hf O O O O O O Hf Hf O O Hf O O Hf Hf Hf O O O O Hf O Hf Hf Hf Sm Mg O Sm Mg O O O O Mg O Sm O Sm O O Mg O", "tags": "110111100111101011111011101101111001010000000011000001100111110010010000122122112221122122111222111111122111211212221221112122122211222221111221111111111111111111", "positions_angstrom": [[1.603, 2.699, 9.791], [1.836, 8.101, 9.565], [0.545, 3.571, 8.997], [0.372, 2.542, 12.418], [10.125, 4.27, 10.136], [4.95, 2.081, 12.858], [5.906, 2.781, 13.965], [4.433, 6.752, 5.411], [5.133, 9.379, 5.906], [9.494, 7.688, 12.823], [4.866, 5.489, 9.682], [8.678, 4.88, 10.508], [9.004, 9.394, 10.878], [8.955, 9.348, 7.047], [4.287, 8.928, 11.206], [5.259, 4.156, 5.466], [2.509, 4.395, 14.107], [10.221, 8.651, 11.737], [3.237, 4.751, 12.739], [4.917, 1.31, 10.375], [8.707, 5.178, 14.466], [8.358, 6.497, 8.301], [4.112, 1.234, 11.782], [0.965, 4.933, 14.325], [0.654, 9.678, 12.515], [4.256, 7.725, 7.848], [8.734, 6.393, 9.875], [8.518, 4.73, 12.083], [6.817, 6.023, 8.224], [6.199, 4.295, 13.382], [3.044, 0.096, 15.011], [7.345, 2.257, 14.473], [5.918, 0.255, 9.618], [9.848, 2.943, 8.023], [9.446, 10.3, 8.261], [4.209, 10.178, 12.312], [4.066, 5.213, 5.845], [0.992, 1.933, 11.089], [5.896, 3.523, 7.877], [5.955, 1.586, 5.951], [10.474, 4.151, 5.734], [6.244, 3.152, 6.331], [1.408, 8.662, 8.084], [2.59, 8.597, 5.843], [10.284, 9.016, 6.122], [8.441, 7.936, 7.621], [7.585, 5.254, 13.323], [10.275, 1.074, 10.365], [6.064, 0.06, 6.565], [7.864, 3.404, 6.144], [1.165, 8.214, 6.551], [2.559, 4.74, 5.397], [1.379, 4.453, 7.9], [7.493, 0.662, 9.778], [2.489, 1.39, 11.672], [1.242, 4.994, 6.348], [0.971, 6.608, 6.38], [2.505, 6.618, 9.416], [7.141, 9.079, 15.965], [9.062, 0.131, 9.819], [5.622, 9.298, 10.322], [7.291, 4.184, 9.948], [9.262, 3.897, 6.809], [3.867, 6.323, 8.638], [2.995, 9.038, 10.228], [5.434, 0.229, 8.065], [4.122, 8.143, 6.25], [0.594, 7.923, 10.553], [6.134, 4.733, 8.938], [9.126, 5.378, 7.451], [7.634, 10.082, 6.408], [3.843, 5.244, 7.444], [5.355, 0.756, 18.9], [5.419, 7.525, 21.65], [5.418, 10.249, 21.457], [2.721, 9.389, 16.667], [8.919, 7.525, 21.649], [7.171, 5.039, 23.412], [3.364, 1.991, 16.159], [9.582, 9.092, 18.466], [8.921, 10.248, 21.458], [0.168, 2.598, 23.462], [8.919, 3.746, 23.039], [9.018, 2.764, 19.444], [1.809, 1.825, 18.973], [3.668, 5.04, 23.412], [8.917, 2.274, 21.649], [0.394, 7.666, 18.187], [3.668, 7.848, 23.464], [7.168, 2.597, 23.467], [7.57, 6.063, 17.78], [0.031, 1.243, 19.805], [4.1, 8.131, 17.592], [8.92, 8.995, 23.04], [0.169, 7.847, 23.463], [0.17, 10.29, 23.414], [2.024, 6.143, 17.573], [1.92, 4.982, 19.286], [6.789, 6.622, 13.055], [10.124, 1.63, 15.01], [7.491, 4.093, 19.271], [7.303, 6.784, 19.683], [7.39, 4.436, 16.59], [0.168, 5.04, 23.412], [1.92, 3.745, 23.038], [3.778, 6.336, 16.637], [9.494, 6.495, 17.186], [3.499, 3.762, 19.705], [7.169, 10.288, 23.414], [3.573, 0.99, 19.79], [1.56, 0.71, 17.283], [8.921, 4.999, 21.454], [0.447, 3.6, 19.203], [1.92, 10.248, 21.457], [5.42, 4.999, 21.456], [5.42, 2.274, 21.651], [7.272, 1.099, 19.812], [5.42, 3.746, 23.039], [7.168, 6.41, 21.938], [2.452, 2.762, 14.489], [5.305, 5.548, 17.842], [0.466, 6.431, 19.781], [1.92, 2.274, 21.649], [8.628, 8.864, 15.237], [3.669, 2.598, 23.465], [3.669, 1.159, 21.94], [5.382, 4.283, 19.342], [7.17, 7.847, 23.466], [1.918, 4.999, 21.456], [1.919, 8.995, 23.04], [2.047, 8.907, 18.718], [5.628, 2.618, 18.058], [0.168, 6.409, 21.938], [5.42, 8.996, 23.04], [0.168, 1.159, 21.939], [1.918, 7.526, 21.647], [3.669, 10.289, 23.415], [3.606, 6.484, 19.846], [8.79, 2.105, 17.606], [3.816, 8.412, 19.472], [5.608, 9.308, 19.149], [7.168, 1.16, 21.94], [3.668, 6.41, 21.938], [7.107, 2.58, 16.54], [10.251, 6.839, 14.942], [4.303, 9.022, 14.044], [7.25, -0.021, 16.834], [9.726, 0.151, 16.651], [4.81, 5.851, 12.619], [3.503, 4.975, 15.285], [3.355, 7.85, 15.308], [4.211, 0.409, 17.255], [0.82, 8.606, 16.294], [10.011, 3.469, 14.045], [6.174, 9.09, 14.64], [1.236, 0.834, 13.816], [4.366, 7.722, 12.228], [7.817, 9.058, 19.69], [6.929, 7.759, 16.913], [2.505, 3.095, 17.528], [7.678, 8.314, 13.456], [5.145, 2.673, 15.417]]}, "notes_on_the_results": {"known_limit": "Where our DFT code holds a lanthanide's 4f shell in the core, it uses pslibrary's PAW files with an added f projector. That projector was set by agreement with VASP, so a repeat in VASP isn't wholly independent. "}, "run_times": ["melt and quench of 2 cells with the learned potential PET-MAD, 64 runs (162 atoms): 2,073 to 5,385 s each on 4 vCPUs (AMD EPYC, Intel Xeon).", "r²SCAN relaxation in our DFT code, 128 runs (162 atoms): 126 to 837 s each on 16 vCPUs (AMD EPYC, Intel Xeon).", "HSE06 single point in our DFT code, 4 runs (162 atoms): 454 to 574 s each on 16 vCPUs (AMD EPYC)."]}